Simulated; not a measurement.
{"material": "amorphous SiO₂/largely crystalline HfO₂ with an oxide layer of 75% B and 25% Sm", "family": "dipole layers between amorphous silica and largely crystalline hafnia", "design": {"dopant": "Sm", "codopant": "B", "share": 75}, "added_cations_1e14_per_cm2": {"B": 5.44, "Sm": 1.81}, "method": "Learned potentials made this structure. NEP89 quenched the two films, and PET-MAD relaxed them, and then, with every mass set to 25 u, melted the middle of the stack at 5000 K, held it at 3200 K for 4.5 ps, cooled it to 1400 K in 9 ps and then to 100 K, and relaxed it. r²SCAN in our DFT code at 500 eV (PAW, Γ point, dipole correction) then relaxed it for up to 12 steps, towards 0.12 eV/Å. Atoms tagged 0 stayed where the potentials put them, and those tagged 2 moved as one body. The undoped stacks' and crystalline oxides' values were calculated beforehand in our DFT code, with the same PAW files. A threshold shift is the vacuum step of a blank, which is the same stack with a layer of HfO₂, less this stack's. The learned potential is poor for open 4f shells, so it melted Y in place of Sm, and only the DFT relaxation tells the two apart. There Sm is trivalent, with its 4f electrons held in the core, so their levels are left out of the gap.", "check_against_measurements": "This method missed its check: for six elements, differences between mean shifts were 0.32 V off, where 0.25 was allowed and predicting no change gives 0.44. That supports a large change's direction, and not its size. The other quantities are unchecked. No measured shift was compared for B. No measured shift was compared for Sm.", "limits": "There is no silicon channel, gate metal or fixed charge, and the layer was put at the interface by hand. The potentials have no explicit long-range electrostatics. PET-MAD's energies favour large dipoles more than r²SCAN's do, so it probably exaggerates differences between layers. The slab's free faces can set its gap. The melt's height is fixed by an assumed volume for each oxide, which the added thickness mostly repeats.", "note": "This is one small glass. Its step scatters from glass to glass by 0.6 to 1.2 V, depending on the layer, so only the mean of many is a prediction. A state's shares are as our DFT code divides it among the atoms, and another division would give other shares.", "caution": "Some of these results are doubtful; see the notes after them.", "zero_of_the_shifts": "The blank only adds HfO₂ to HfO₂, which should shift nothing, yet its vacuum step lies 0.26 ± 0.05 V from that of the stack with no layer, for an unknown cause. So the zero of these shifts is unsure by about that much, and those from the blank were mostly more negative than the measured ones. This layer's mean shift is negative from the blank and positive from the stack with no layer, so the calculation doesn't show which way it moves a threshold.", "threshold_shift_of_all_cells_V": {"mean": -0.208, "standard_error": 0.078, "cells": 127, "mean_from_the_stack_with_no_layer": 0.052}, "r2SCAN": {"vacuum_step_hafnia_less_silica_eV": -2.48, "slab_gap_eV": 3.268, "highest_filled_state_shares": {"O": 0.95, "Si": 0.04, "Hf": 0.0, "B": 0.0, "Sm": 0.01}, "lowest_empty_state_shares": {"O": 0.4, "Si": 0.0, "Hf": 0.6, "B": 0.0, "Sm": 0.0}, "threshold_shift_V": 0.872, "largest_force_left_eV_per_angstrom": 1.168, "dopants": {"B": {"effective_coordination_number": 2.95, "oxygen_bond_angstrom": 1.374, "share_of_its_oxygens_on_Si": 0.2, "share_of_its_oxygens_on_Hf": 0.53}, "Sm": {"effective_coordination_number": 4.62, "oxygen_bond_angstrom": 2.288, "share_of_its_oxygens_on_Si": 0.4, "share_of_its_oxygens_on_Hf": 0.5}}, "Si_O_Si_bridges": 45, "oxygens_on_one_Si": 6, "O_O_bonds": 0}, "structure_from_the_learned_potentials": {"cell_angstrom": [10.5, 10.5, 29.0], "elements": "O O O Si O Si O Si O O O Si Si O Si O Si O O Si O O O Si Si O O O Si Si O Si O Si O Si O Si O Si O O Si O Si O O O O Si O O O O O O O O O O Si O Si O Si O O O O O Si O Hf Hf O Hf O O O O O O Hf O Hf Hf O Hf O Hf O O O O O Hf Hf Hf O O Hf O Hf O O O O Hf Hf O O O Hf O O O Hf O O Hf O O O Hf O O O O O O Hf O Hf O O O Hf O O Hf O O Hf O B B O O Sm B O B O B B O Sm O O O O O O O", "tags": "11101001101000111110100100000011100101010110010010110101001111001000111022211212212212111122111211121212112121212212112221222121211121221212122111111111111111111111", "positions_angstrom": [[2.927, 5.666, 10.124], [4.173, 2.26, 12.002], [4.368, 0.54, 9.928], [3.048, 6.274, 8.612], [6.352, 6.439, 10.068], [3.704, 4.766, 6.147], [3.866, 1.414, 7.657], [4.369, 0.715, 11.54], [1.162, 8.823, 12.699], [5.513, 8.206, 5.532], [7.89, 5.657, 12.083], [8.765, 9.824, 6.465], [5.03, 0.634, 8.474], [2.208, 0.648, 5.708], [2.372, 8.962, 11.689], [5.77, 0.042, 12.021], [5.696, 7.547, 9.099], [8.09, 9.663, 11.507], [8.481, 1.429, 10.01], [8.962, 6.721, 6.656], [5.084, 5.674, 12.053], [8.94, 5.704, 7.936], [10.147, 10.12, 5.62], [3.517, 5.956, 11.635], [7.987, 1.631, 8.451], [7.657, 6.452, 5.685], [0.04, 3.918, 9.093], [5.44, 9.821, 7.583], [5.764, 9.775, 5.976], [8.961, 4.293, 8.732], [3.238, 10.261, 12.196], [6.557, 9.258, 11.434], [0.764, 1.415, 9.551], [3.611, 1.467, 6.057], [2.461, 5.691, 5.544], [6.488, 6.387, 11.673], [8.666, 0.412, 7.655], [7.929, 3.302, 14.43], [1.766, 6.825, 7.791], [0.893, 10.267, 9.296], [6.324, 6.992, 7.73], [8.014, 4.22, 10.047], [2.829, 3.144, 12.446], [6.371, 1.542, 8.524], [6.106, 6.777, 6.124], [6.709, 2.401, 14.996], [8.414, 3.063, 7.802], [5.112, 5.533, 5.721], [1.985, 9.397, 10.15], [1.471, 6.856, 6.182], [6.098, 8.931, 9.885], [9.966, 9.751, 9.846], [4.819, 0.511, 5.38], [2.465, 2.601, 13.924], [8.879, 8.308, 7.061], [7.81, 3.298, 12.827], [3.632, 4.993, 7.767], [3.628, 3.132, 5.734], [3.226, 7.555, 11.812], [9.969, 0.749, 12.146], [9.152, 0.2, 10.888], [6.434, 7.89, 12.29], [1.202, 9.896, 6.127], [1.726, 8.403, 5.647], [8.469, 4.169, 11.613], [1.096, 9.805, 7.731], [4.09, 7.516, 8.81], [7.354, 10.024, 5.648], [9.973, 3.547, 11.507], [1.872, 2.947, 11.152], [0.497, 2.893, 10.331], [10.402, 6.494, 5.914], [4.072, 9.398, 23.186], [9.329, 9.393, 23.198], [5.219, 0.645, 23.62], [3.059, 9.502, 19.471], [1.726, 4.17, 19.837], [0.293, 2.393, 21.801], [1.689, 7.615, 19.917], [5.545, 5.897, 21.801], [5.215, 4.148, 23.615], [4.231, 7.824, 19.763], [4.068, 5.895, 23.185], [8.075, 2.393, 21.615], [5.701, 0.624, 18.177], [1.41, 0.645, 22.083], [7.489, 5.226, 17.47], [0.491, 7.793, 18.343], [1.805, 2.334, 17.831], [8.006, 5.854, 19.5], [0.296, 9.395, 21.803], [8.07, 5.897, 21.614], [1.647, 0.684, 19.879], [9.77, 2.424, 17.981], [4.264, 3.984, 19.646], [1.405, 7.644, 22.079], [5.676, 3.96, 18.124], [3.09, 2.326, 19.461], [6.958, 7.663, 19.925], [2.779, 0.65, 23.558], [0.351, 0.594, 18.13], [10.472, 7.64, 23.613], [3.515, 5.913, 19.643], [5.215, 7.646, 23.616], [4.394, 2.313, 17.728], [9.459, 0.632, 19.66], [8.033, 0.646, 23.576], [5.559, 7.914, 18.173], [4.07, 2.395, 23.188], [4.234, 0.699, 19.748], [2.818, 5.892, 21.596], [9.746, 9.341, 17.971], [1.406, 4.143, 22.08], [2.824, 9.406, 21.598], [1.706, 9.433, 17.945], [5.55, 9.398, 21.806], [8.336, 2.389, 19.496], [4.768, 7.053, 16.519], [2.775, 4.146, 23.554], [9.327, 2.391, 23.198], [0.29, 5.892, 21.798], [9.426, 4.364, 19.517], [8.03, 7.646, 23.571], [6.66, 4.146, 22.097], [10.472, 4.142, 23.615], [6.968, 2.372, 18.024], [2.822, 2.393, 21.597], [4.392, 9.529, 17.92], [2.776, 7.647, 23.548], [9.572, 8.475, 14.766], [8.313, 9.368, 19.48], [9.348, 2.644, 14.942], [9.324, 5.891, 23.197], [6.964, 0.636, 19.932], [8.029, 4.144, 23.571], [8.079, 9.403, 21.615], [0.492, 3.989, 18.261], [10.476, 0.642, 23.618], [0.094, 0.853, 15.959], [6.664, 0.646, 22.1], [8.432, 6.846, 16.053], [5.549, 2.395, 21.807], [6.66, 7.646, 22.098], [9.4, 7.406, 19.505], [9.397, 1.47, 15.656], [7.915, 5.592, 16.2], [0.084, 6.332, 15.126], [8.234, 0.753, 15.863], [0.057, 10.108, 13.843], [0.494, 5.565, 16.144], [7.833, 4.768, 15.117], [4.012, 5.996, 16.861], [1.151, 4.372, 16.199], [9.497, 7.269, 15.245], [6.918, 1.21, 15.663], [0.139, 5.956, 17.472], [2.928, 3.011, 15.931], [6.938, 4.086, 19.952], [5.446, 5.912, 18.792], [2.894, 6.134, 17.728], [6.958, 9.383, 18.02], [4.366, 4.675, 16.54], [5.88, 0.559, 16.167], [2.89, 4.788, 12.584]]}, "structure_after_r2SCAN": {"cell_angstrom": [10.5, 10.5, 29.0], "elements": "O O O Si O Si O Si O O O Si Si O Si O Si O O Si O O O Si Si O O O Si Si O Si O Si O Si O Si O Si O O Si O Si O O O O Si O O O O O O O O O O Si O Si O Si O O O O O Si O Hf Hf O Hf O O O O O O Hf O Hf Hf O Hf O Hf O O O O O Hf Hf Hf O O Hf O Hf O O O O Hf Hf O O O Hf O O O Hf O O Hf O O O Hf O O O O O O Hf O Hf O O O Hf O O Hf O O Hf O B B O O Sm B O B O B B O Sm O O O O O O O", "tags": "11101001101000111110100100000011100101010110010010110101001111001000111022211212212212111122111211121212112121212212112221222121211121221212122111111111111111111111", "positions_angstrom": [[2.91, 5.669, 10.116], [4.113, 2.181, 11.848], [4.366, 0.393, 9.905], [3.048, 6.274, 8.612], [6.252, 6.358, 10.107], [3.704, 4.766, 6.147], [3.866, 1.414, 7.657], [4.344, 0.606, 11.51], [1.046, 8.821, 12.826], [5.513, 8.206, 5.532], [7.768, 5.495, 12.149], [8.765, 9.824, 6.465], [5.03, 0.634, 8.474], [2.208, 0.648, 5.708], [2.243, 8.933, 11.779], [5.77, -0.038, 12.006], [5.696, 7.497, 9.109], [8.138, 9.653, 11.646], [8.393, 1.397, 10.023], [8.962, 6.721, 6.656], [4.975, 5.707, 12.135], [8.94, 5.704, 7.936], [10.147, 10.12, 5.62], [3.414, 5.915, 11.656], [7.987, 1.631, 8.451], [7.657, 6.452, 5.685], [0.04, 3.918, 9.093], [5.44, 9.821, 7.583], [5.764, 9.775, 5.976], [8.961, 4.293, 8.732], [3.251, 10.143, 12.196], [6.587, 9.189, 11.446], [0.6, 1.346, 9.534], [3.611, 1.467, 6.057], [2.461, 5.691, 5.544], [6.411, 6.302, 11.709], [8.666, 0.412, 7.655], [6.965, 2.898, 13.991], [1.766, 6.825, 7.791], [0.803, 10.206, 9.289], [6.324, 6.992, 7.73], [7.964, 4.241, 9.992], [2.747, 3.057, 12.198], [6.371, 1.542, 8.524], [6.106, 6.777, 6.124], [5.793, 1.808, 14.223], [8.414, 3.063, 7.802], [5.112, 5.533, 5.721], [1.829, 9.364, 10.238], [1.471, 6.856, 6.182], [6.222, 8.858, 9.888], [9.841, 9.678, 9.781], [4.819, 0.511, 5.38], [2.096, 2.336, 13.454], [8.879, 8.308, 7.061], [7.366, 3.035, 12.433], [3.632, 4.993, 7.767], [3.628, 3.132, 5.734], [3.029, 7.482, 11.887], [10.006, 0.686, 12.064], [9.145, 0.204, 10.832], [6.504, 7.824, 12.31], [1.202, 9.896, 6.127], [1.726, 8.403, 5.647], [8.321, 4.031, 11.555], [1.096, 9.805, 7.731], [4.09, 7.516, 8.81], [7.354, 10.024, 5.648], [9.841, 3.42, 11.495], [1.88, 3.022, 10.849], [0.404, 2.841, 10.288], [10.402, 6.494, 5.914], [2.922, 8.984, 22.747], [8.179, 8.979, 22.759], [4.069, 0.231, 23.181], [1.928, 9.072, 19.018], [0.587, 3.778, 19.435], [-0.858, 1.979, 21.362], [0.503, 7.202, 19.408], [4.394, 5.483, 21.362], [4.065, 3.734, 23.176], [3.088, 7.418, 19.321], [2.918, 5.48, 22.746], [6.925, 1.979, 21.176], [4.613, 0.205, 17.719], [0.26, 0.231, 21.644], [6.315, 4.857, 17.064], [-0.632, 7.398, 17.746], [0.679, 1.876, 17.53], [6.901, 5.449, 19.065], [-0.855, 8.98, 21.364], [6.92, 5.482, 21.175], [0.521, 0.228, 19.494], [8.651, 1.988, 17.591], [3.114, 3.582, 19.243], [0.255, 7.23, 21.64], [4.56, 3.568, 17.744], [1.999, 1.887, 19.085], [5.83, 7.256, 19.495], [1.629, 0.236, 23.119], [-0.758, 0.188, 17.779], [9.322, 7.225, 23.174], [2.347, 5.514, 19.193], [4.064, 7.231, 23.177], [3.319, 1.88, 17.377], [8.318, 0.222, 19.287], [6.883, 0.231, 23.137], [4.434, 7.502, 17.726], [2.919, 1.98, 22.749], [3.117, 0.249, 19.327], [1.668, 5.477, 21.157], [8.628, 8.976, 17.578], [0.256, 3.729, 21.642], [1.674, 8.992, 21.159], [0.598, 9.044, 17.473], [4.4, 8.984, 21.367], [7.203, 1.979, 19.068], [3.68, 6.634, 16.075], [1.625, 3.732, 23.115], [8.177, 1.976, 22.758], [-0.86, 5.478, 21.358], [8.289, 3.948, 19.079], [6.879, 7.231, 23.132], [5.51, 3.731, 21.658], [9.322, 3.728, 23.176], [5.875, 1.98, 17.579], [1.672, 1.978, 21.158], [3.284, 9.127, 17.464], [1.626, 7.233, 23.109], [9.068, 7.762, 14.969], [7.193, 8.943, 19.042], [8.301, 2.353, 14.778], [8.174, 5.477, 22.758], [5.824, 0.223, 19.484], [6.879, 3.73, 23.132], [6.929, 8.988, 21.176], [-0.618, 3.547, 17.862], [9.326, 0.228, 23.179], [-0.928, 0.482, 15.595], [5.514, 0.232, 21.661], [7.221, 6.357, 15.501], [4.399, 1.981, 21.368], [5.509, 7.232, 21.659], [8.268, 6.96, 18.931], [8.358, 1.092, 15.306], [6.666, 5.133, 15.75], [-1.264, 5.395, 14.59], [7.222, 0.298, 15.376], [-0.831, 9.56, 13.633], [-0.649, 4.914, 15.675], [6.459, 4.242, 14.749], [2.918, 5.579, 16.423], [0.073, 3.786, 15.829], [8.477, 6.568, 14.95], [5.913, 0.753, 15.093], [-0.948, 5.486, 16.955], [1.936, 2.5, 15.561], [5.802, 3.674, 19.53], [4.278, 5.514, 18.396], [1.78, 5.731, 17.259], [5.857, 8.959, 17.568], [3.307, 4.257, 16.167], [4.847, 0.242, 15.708], [2.815, 4.675, 12.529]]}, "notes_on_the_results": {"known_limit": "Where our DFT code holds a lanthanide's 4f shell in the core, it uses pslibrary's PAW files with an added f projector. That projector was set by agreement with VASP, so a repeat in VASP isn't wholly independent. "}, "run_times": ["melt and quench of 2 cells with the learned potential PET-MAD, 64 runs (164 atoms): 2,184 to 7,458 s each on 4 vCPUs (AMD EPYC, Intel Xeon).", "r²SCAN relaxation in our DFT code, 128 runs (164 atoms): 127 to 865 s each on 16 vCPUs (AMD EPYC, Intel Xeon).", "HSE06 single point in our DFT code, 4 runs (164 atoms): 640 to 742 s each on 16 vCPUs (AMD EPYC, Intel Xeon)."]}